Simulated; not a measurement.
{"subject": "InAs with O on 3.7% of the As sites (6.6×10²⁰ cm⁻³)", "series": ["Dopants on 3.7% of the As sites of InAs (6.6×10²⁰ cm⁻³)", "O on As in InAs"], "host": {"name": "InAs", "space_group": "F-43m", "conventional_vectors_ang": {"a": [6.082, 0.0, 0.0], "b": [0.0, 6.082, 0.0], "c": [0.0, 0.0, 6.082]}, "about": "Its lattice was relaxed beforehand in our DFT code, with r²SCAN+rVV10.", "conduction_edge_at": "Γ", "valence_edge_at": "Γ"}, "cell": {"about": "One neutral dopant in a periodic cell with the undoped lattice, so the dopants form an ordered array, all of them substitutional, with no pairs, clusters or compensating defects. It doesn't show whether so much can be dissolved, or how much of it would be active in a real sample. In particular, one neutral dopant can't form a negative DX centre by taking another's electron.", "formula": "In27As26O", "nearest_dopants_apart_ang": 12.9, "vectors_ang": [[0.0, 9.123, 9.123], [9.123, 0.0, 9.123], [9.123, 9.123, 0.0]]}, "structure": {"method": "r²SCAN in VASP 6.6.1 (our patched build), on a k-mesh of 3×3×3, through Γ, with our own optimiser. PBEsol first relaxed 6 starts with no symmetry in a cell of 64 atoms: the dopant on its site, with its neighbours moved out or in, with a bond broken in either of two ways, and shaken. r²SCAN then relaxed the lowest few there, each with the symmetry that it nearly had, and the best once more with no symmetry and a bond stretched. The lowest, and up to three others that might be lower at this concentration, were then relaxed in this cell. A form with less symmetry is taken only if it's lower by about 0.03 eV. In r²SCAN, a dopant whose valence differs from the replaced atom's began with a moment, and unless one is given lost it, or was lower without it. A hybrid's own relaxation, which wasn't run, might trap a carrier that this leaves free.", "site": "As site, beside 4 In", "point_group": "-43m", "keeps_the_site's_symmetry": true, "dopant's_move_ang": 0.0, "bonds_ang": ["In 2.336", "In 2.336", "In 2.336", "In 2.336"], "the_replaced_atom's_bonds_ang": ["In 2.634", "In 2.634", "In 2.634", "In 2.634"], "atoms_near_the_dopant_ang": ["O 0.000 0.000 0.000", "In -1.348 1.348 1.348", "In 1.348 -1.348 1.348", "In -1.348 -1.348 -1.348", "In 1.349 1.349 -1.348"]}, "lattice_strain": {"method": "r²SCAN in VASP 6.6.1 (our patched build): the doped cell's stress, less the undoped cell's and corrected for the plane waves' cutoff and the forces left on its atoms, over the host's stiffness. This is the strain that would free the cell, to first order, averaged over the dopant's orientations. It includes the free carriers' own effect. The bands below are at the undoped lattice, and the gap's further change is the undoped host's under this strain, in r²SCAN.", "known_error": "Against measured lattices, for 17 dopants in Si, Ge, diamond, GaAs, GaSb and two oxides, the median error in the strain over the dopants' density was 0.25 Å³, or 9%, with every sign right, which passed our check. In those oxides, Nb's in SrTiO₃ was 1% too large, and Sn's in In₂O₃ 37% too small. It has no layered host.", "mean_linear_strain_percent": -0.517, "linear_strain_over_the_dopants'_density_ang3": -7.86, "gap's_further_change_eV": 0.085}, "bands": {"method": "Each method is a self-consistent run in VASP 6.6.1 (our patched build) on the structure above, with a Gaussian smearing of 0.08 eV and no spin–orbit coupling. Our own script unfolds its orbitals by projecting them on the host's Bloch states. A doped cell's band edge is where most of the weight of the host's edge state has gone, so the dopant's own states may lie in the gap beyond it. Where the dopant splits degenerate states, an edge or valley is the mean of those that fold onto one k-point of the cell. Changes are from the same cell with no dopant, and an edge's own shift is against the mean potential at the cores of the host's atoms beyond the dopant's neighbours. A share on an atom is that of the weight within all the atoms' spheres. Carriers count as free where over half of their orbital (or 35%, if that gives a whole number of them) lies on the host's few states nearest the edge, or nearly all on its nearest dozen, and the edge itself holds some. Two filled orbitals that share one such state evenly count as one. The plane waves reach 430 eV, with the PAW files As_GW, In_d_GW and O_GW.", "known_error": "Which of a dopant's carriers are bound, and its own levels, weren't checked against measurements, and one dopant in a cell can't be a mixture of charge states. Mo on 6.25% of In₂O₃'s In sites has no free electrons here in HSE06, though measured Mo-doped films have 2 to 5×10²⁰ cm⁻³. In our tests on F in ZnO and Al in Si, a cutoff of 620 eV with finer grids moved the meta-GGAs' change of gap, Fermi level and mass by at most 1%. For Al in 54 atoms of Si, a finer k-mesh moved HSE06's by 3%, 1% and under 1%. The array's shape matters. For 147 dopants in two shapes of cell, scaled to one concentration, r²SCAN's change of gap differed by a median of 0.012 eV (28% of it), and for one in ten by over 0.04 eV, or more than its own size. ", "HSE06, a screened hybrid": {"k_mesh": "2×2×2, through Γ", "spin": "It was run without spin.", "outcome": "The dopant mixes so strongly with the host's conduction band that its electrons are neither clearly free nor clearly bound, so they are given no number, Fermi level or mass.", "undoped_gap_eV": 0.399, "conduction_edge": {"note": "It isn't well defined, since the dopant spreads its weight over levels that lie well apart.", "split_between": [{"shift_eV": -0.844, "weight_percent": 53}, {"shift_eV": 0.598, "weight_percent": 42}]}, "valence_edge": {"shift_eV": -0.063, "weight_kept_percent": 91, "on_the_dopant_percent": 0.7}}, "r²SCAN, a meta-GGA": {"k_mesh": "6×6×6, through Γ", "spin": "It was run without spin.", "outcome": "The dopant mixes so strongly with the host's conduction band that its electrons are neither clearly free nor clearly bound, so they are given no number, Fermi level or mass.", "conduction_edge": {"note": "It isn't well defined, since the dopant spreads its weight over levels that lie well apart.", "split_between": [{"shift_eV": -0.748, "weight_percent": 54}, {"shift_eV": 0.581, "weight_percent": 41}]}, "valence_edge": {"shift_eV": -0.06, "weight_kept_percent": 91, "on_the_dopant_percent": 0.9}}, "TASK, a meta-GGA made for band gaps": {"k_mesh": "6×6×6, through Γ", "spin": "It was run without spin.", "outcome": "The dopant mixes so strongly with the host's conduction band that its electrons are neither clearly free nor clearly bound, so they are given no number, Fermi level or mass.", "conduction_edge": {"note": "It isn't well defined, since the dopant spreads its weight over levels that lie well apart.", "split_between": [{"shift_eV": -0.882, "weight_percent": 51}, {"shift_eV": 0.558, "weight_percent": 45}]}, "valence_edge": {"shift_eV": -0.063, "weight_kept_percent": 91, "on_the_dopant_percent": 0.8}}, "LAK, a meta-GGA made for gaps and bonding": {"k_mesh": "6×6×6, through Γ", "spin": "It was run without spin.", "outcome": "The dopant mixes so strongly with the host's conduction band that its electrons are neither clearly free nor clearly bound, so they are given no number, Fermi level or mass.", "conduction_edge": {"note": "It isn't well defined, since the dopant spreads its weight over levels that lie well apart.", "split_between": [{"shift_eV": -0.875, "weight_percent": 47}, {"shift_eV": 0.493, "weight_percent": 48}]}, "valence_edge": {"shift_eV": -0.054, "weight_kept_percent": 92, "on_the_dopant_percent": 0.8}}}, "run_times": ["PBEsol relaxation of a doped cell in VASP, 6 runs (64 atoms): 161 to 1,050 s each on 16 vCPUs (AMD EPYC).", "r²SCAN relaxation of a doped cell in VASP, 4 runs (54 to 64 atoms): 711 to 5,500 s each on 32 vCPUs (AMD EPYC).", "r²SCAN bands of the doped cell in VASP (54 atoms): 1,613 s on 32 vCPUs (Intel Xeon).", "r²SCAN stress of the doped cell in VASP (54 atoms): 3,030 s on 32 vCPUs (AMD EPYC).", "r²SCAN stress of the undoped cell in VASP (54 atoms): 4,797 s on 32 vCPUs (AMD EPYC).", "r²SCAN bands of the undoped cell in VASP (54 atoms): 2,042 s on 32 vCPUs (AMD EPYC).", "TASK bands of the doped cell in VASP (54 atoms): 1,889 s on 32 vCPUs (Intel Xeon).", "TASK bands of the undoped cell in VASP (54 atoms): 2,199 s on 32 vCPUs (AMD EPYC).", "TASK bands of the undoped cell with carriers in a uniform background in VASP (54 atoms): 2,041 s on 32 vCPUs (Intel Xeon).", "LAK bands of the doped cell in VASP (54 atoms): 1,998 s on 32 vCPUs (AMD EPYC).", "LAK bands of the undoped cell in VASP (54 atoms): 1,898 s on 32 vCPUs (AMD EPYC).", "HSE06 bands of the doped cell in VASP (54 atoms): 10,513 s on 32 vCPUs (AMD EPYC).", "HSE06 bands of the undoped cell in VASP (54 atoms): 9,354 s on 32 vCPUs (Intel Xeon).", "HSE06 bands of the undoped cell with carriers in a uniform background in VASP (54 atoms): 8,385 s on 32 vCPUs (Intel Xeon)."]}